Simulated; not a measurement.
{"formula": "FePaAsO5", "space_group": "C2/c", "property": "refractive index and optical absorption", "method": {"name": "r²SCAN+U by independent particles, moved to HSE06's gap, without excitons, local fields, phonons or spin–orbit coupling", "program": "dft", "known_error": "We have no test on magnets, and in our tests on 54 other crystals with direct gaps over 1.2 eV, it missed the refractive index measured below the gap by 3% on average."}, "notes": ["In a magnet one shift for all transitions is crude, and those within an ion's own shell, which colour many such crystals, are missing. If p, d or f levels of Pa form a band edge, spin–orbit coupling mixes them, which can brighten a weak or forbidden transition, though not one that parity forbids, and can shrink the spread between polarisations. r²SCAN+U misplaces the f levels of Pa, so the transitions from or to them are unreliable.", "Spin–orbit coupling, which is left out, narrows the band gap by an estimated 0.07 eV, and may move the onsets by as much.", "The onsets share the error of HSE06's gap. In our tests on 44 magnetic insulators of 3d metals, HSE06 missed the measured gap, mostly an edge of absorption, by 0.7 eV on average, and was usually too wide.", "The remaining notes are on the crystal's structure and ground state.", "Few compounds of Pa have been made, so a missing competing phase is likelier than usual.", "In our tests on oxides, the gap in r²SCAN with a U missed measured ones by 0.5 eV on average, and was about as often too wide as too narrow.", "r²SCAN+U can choose the wrong magnetic order, or give one to a crystal that really has none."], "values": {"refractive_index_at_long_wavelengths": 2.05, "electronic_permittivity": 4.22, "refractive_index_at_589_nm": 2.13, "refractive_index_at_589_nm_by_polarisation": {"at 7° from c": 2.09, "along b": 2.12, "nearly perpendicular to the bc plane": 2.17}, "birefringence_at_long_wavelengths": 0.071, "birefringence_at_589_nm": 0.086, "abbe_number": 18, "onset_of_direct_absorption_at_1_per_μm_eV": 3.22, "onset_above_band_gap_eV": 0.09, "onset_of_direct_absorption_at_10_per_μm_eV": 3.9, "direct_absorption_at_589_nm_per_μm": 0, "efficiency_of_an_ideal_solar_cell_0.5_μm_thick_by_direct_absorption_percent": 2.3}, "structure": {"cell": {"a": 7.216, "b": 10.117, "c": 7.391, "beta": 108.13}, "sites": [["Fe", "4e", 0, 0.01, 0.25], ["Pa", "4c", 0.25, 0.25, 0], ["As", "4e", 0, 0.4839, 0.25], ["O", "4e", 0, 0.8053, 0.25], ["O", "8f", 0.0455, 0.3685, 0.096], ["O", "8f", 0.1768, 0.0684, 0.1166]], "relaxed_in": "r²SCAN+U (U = 2.5 eV on Fe)", "starting_structure": "a calculated one from the Alexandria database"}, "ground_state": {"method": "r²SCAN+U", "program": "dft", "energy_above_hull_meV_per_atom": 231, "magnetic_order": "antiferromagnetic"}, "notes_on_the_results": {"notes": ["Every transition is moved up by 1.01 eV, which makes the least direct gap 3.18 eV, as in HSE06. The band gap in HSE06 is 3.13 eV, and without phonons nothing is absorbed between the two.", "The transition across r²SCAN+U's least direct gap is weak: its Kane energy 2|p|²/m is 0.03 eV, as a mean over polarisations. That is summed over the 4 transitions within about 0.03 eV of the lowest. The first transition at that point whose mean Kane energy is 1 eV or more lies 2.23 eV higher.", "Some polarisation reaches 1 per μm at 3.19 eV, and at 3.33 eV all of them do, a spread of 0.14 eV. The first polarisation lies at 19° from b and the last at 9° from c, 86° apart.", "Up to 10 eV, the mean ε₂, smoothed by 0.1 eV, has a peak of 4.4 at 7.3 eV.", "Sunlight (AM1.5G) offers 1.2 mA/cm² above the band gap of 3.13 eV, of which a film 500 nm thick on a mirror, with no reflection at its front, absorbs 0.9. With only the radiative loss of a perfect absorber with that gap, a film's efficiency would be 2.3%."]}, "run_times": {"this_property": ["HSE06 single point with band energies (32 atoms, 18 k-points, bands at 7 k-points, spin-polarised): 14 min on 32 vCPUs (Intel Xeon).", "r²SCAN+U single point with independent-particle optics, 2 runs (32 atoms, 90 k-points, spin-polarised): 5.1 min (1 k-point for the optics, 116 empty bands) and 46 min (173 empty bands, k·p interpolation between the k-points) on 16 vCPUs (Intel Xeon).", "Together these used 21 vCPU-hours."]}}